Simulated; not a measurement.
{"subject": "Diffusion of one Sn adatom on Ta(110)", "series": ["Adatoms on Ta(110), in which the adatom changes", "Sn adatoms on metals' bcc (110) faces, in which the substrate's metal changes"], "substrate": "The cell has Ta₆₄ and one adatom, in 11.41 × 11.41 Å at 109°, and is 22.5 Å high. It was cut from the bcc crystal (a = 3.294 Å in r²SCAN+rVV10), with close-packed rows along x, and its lowest 32 atoms are held. The clean slab was relaxed in each semilocal method, also from one random shake, which found nothing lower by over 0.02 eV. No other reconstruction was tried, whatever the real face does.", "method": {"r²SCAN+rVV10": "Plane-wave PAW in the DFT code, with a cutoff of 450 eV (the middle of a smooth one), 3 × 3 k-points centred on Γ, Gaussian smearing of 0.15 eV extrapolated to zero, and a dipole correction. Sites and saddles were run without spin, unless a test of each found a lower magnetic state. Each site and saddle is converged to 0.03 eV/Å on DFT's own forces, and each saddle's DFT curvature along its path is negative or nearly zero, unless a doubt says otherwise. Forces had an SCF tolerance of 1e-6 eV an atom, which is looser than the default. Each energy had the default, and the program's search for lower electronic states.", "PBEsol": "Converged in the same way at its own lattice constant (-0.4%), with a cutoff of 420 eV. Its points began at r²SCAN+rVV10's, and it had no search of its own for other sites or paths.", "RPBE": "Converged in the same way at its own lattice constant (+1.4%), with a cutoff of 420 eV. Its points began at r²SCAN+rVV10's, and it had no search of its own for other sites or paths.", "search": "The learned potential PET-MAD-S v1.6.0 and then PET-OMAD-S v1.0.0, corrected to this case's 13 r²SCAN+rVV10 points, proposed the structures. From 6 unlike places it found 1 site and traced 2 paths between sites, and 2 exchanges with one surface atom, of which DFT followed the lowest if it came within about 0.6 eV of the hops. Every energy here is DFT's, but which sites a saddle joins, and the stability of each point in other directions, rest on that corrected potential. An exchange that DFT didn't follow can still end far below the adatom's lowest site.", "left_out": "The energies have no zero-point or thermal part, and no spin–orbit coupling. The cell is neutral, and the surface has no defects but those named."}, "known_errors": ["Against 87 measured barriers on flat faces, mostly of metals, r²SCAN+rVV10's median error is 26% (0.08 eV), more often too high than too low, which misses our mark of 20%. Between cases that share an adatom or a substrate and differ by over 0.1 eV, it has the right order in 169 of 186 pairs, with a mean error of 47% of the mean difference. The measurements have errors too, and those of different laboratories sometimes differ severalfold. On the 67 that all three have, the median errors are 25% in r²SCAN+rVV10, 26% in PBEsol and 19% in RPBE.", "Against 26 measured adsorption energies of metal atoms, nearly all on metals, r²SCAN+rVV10's median error is 26% (0.53 eV; always guessing the measured median gives 15%), and it binds too strongly in 21. That misses our mark of 10%.", "A harder search from other starts, begun on another potential, was made for 24 random cases of this sort. It changed none of 31 barriers by over 0.03 eV, and 2 more had a value in only one of the searches. Rearranged structures are only met by chance, and it met one over 0.1 eV below the usual search's lowest in 1 of those cases. In one its lowest site was 1.6 eV (20%) higher.", "In 15 random cases on flat metals, two more layers with a finer k-mesh and more vacuum changed barriers by a mean of 0.01 eV (2% of their mean size) and at most 0.03 eV, and adsorption energies by a mean of 0.04 eV (1% or less of their mean size) and at most 0.14 eV. In 1 case the larger cell gave no barrier. In one more the two cells' lowest sites were unlike structures, 2.8 eV apart.", "In 11 random cases on flat metals, a wider cell changed barriers by a mean of 0.01 eV (3% of their mean size) and at most 0.07 eV, and adsorption energies by a mean of 0.04 eV (1% of their mean size) and at most 0.11 eV. In one more the two cells' lowest sites were unlike structures, 1.1 eV apart."], "meanings": "An adsorption energy is from the clean slab and the free atom, and is negative where the atom binds. A barrier for hopping is the highest saddle on the lowest route that was found from the adatom's lowest site to a copy of it, less that site's energy. A structure counts as rearranged, and not as a site, if an atom of the slab has left its place, or if the adatom lies over 2 Å below where it would touch the slab from above (by covalent radii).", "energies_eV": {"barrier for hopping, in the easiest direction": {"r²SCAN+rVV10": 0.272, "PBEsol": 0.261, "RPBE": 0.21}, "adsorption energy": {"r²SCAN+rVV10": -4.401, "PBEsol": -4.409, "RPBE": -3.636}}, "agreement_between_methods": ["The barrier for hopping spans 0.062 eV among these 3 methods, or 25% of their mean size.", "The adsorption energy spans 0.773 eV among these 3 methods, or 19% of their mean size.", "They agree on the sign of each energy that more than one of them gives."], "rates_per_second": {"about": "At 25, 100, 250 and 400 °C, for crossing one copy of that saddle from the site that its barrier counts from, by transition-state theory with no tunnelling or recrossing. Every method takes r²SCAN+rVV10's prefactors, which treat the adatom alone, on a held slab, as a quantum harmonic oscillator. The prefactors haven't been checked against measurements, and an error of 0.1 eV in a barrier changes a rate 49-fold at 25 °C and 5.6-fold at 400 °C.", "hopping, in the easiest direction": {"prefactor": "2.0e12, 2.0e12, 2.0e12, 2.0e12 (from vibrations of 1.3, 2.7 and 3.5 THz at the site, and 1.7 and 3.7 THz across the saddle)", "r²SCAN+rVV10": "5.0e7, 4.2e8, 4.7e9, 1.8e10", "PBEsol": "7.6e7, 5.9e8, 6.0e9, 2.2e10", "RPBE": "5.5e8, 2.9e9, 1.9e10, 5.2e10", "fastest_over_slowest": "11, 6.9, 4, 2.9"}}, "routes_in_r²SCAN+rVV10": {"barrier for hopping, in the easiest direction": "Routes of this height span the whole plane. On the corrected potential one of them has 1 move, of 2.9 Å, and advances by (-2.9, 0.0) Å."}, "sites_and_saddles_in_r²SCAN+rVV10": {"lowest site": {"place": "a long bridge (the lattice's own site)", "nearest_neighbours_A": "2 Ta at 2.80, 2 Ta at 3.14", "height_over_the_clean_slab's_outermost_atom_A": 2.19, "most_displaced_atom_of_the_slab": "Ta, by 0.11 Å", "adatom's_Bader_charge_e": -0.37, "adatom's_Hirshfeld_moment_muB": 0.0, "change_in_the_work_function_eV": -0.07, "atoms_around_the_adatom_A": "Sn 0.00 0.00 0.00; Ta 1.02 1.44 -2.18; Ta -1.02 -1.44 -2.18; Ta -1.87 1.33 -2.14; Ta 1.87 -1.33 -2.14; Ta 0.00 0.00 -4.38"}, "saddle of the hop": {"energy_over_the_lowest_site_eV": 0.272, "place": "a short bridge", "nearest_neighbours_A": "2 Ta at 2.84", "height_over_the_clean_slab's_outermost_atom_A": 2.38, "most_displaced_atom_of_the_slab": "Ta, by 0.10 Å", "adatom's_Bader_charge_e": -0.22, "adatom's_Hirshfeld_moment_muB": 0.0, "change_in_the_work_function_eV": -0.07, "adatom's_rough_share_of_the_motion_along_the_path": 0.97, "atoms_around_the_adatom_A": "Sn 0.00 0.00 0.00; Ta 0.51 -1.38 -2.43; Ta -0.51 1.39 -2.43; Ta -2.33 -1.29 -2.31; Ta 2.33 1.30 -2.31; Ta 3.36 -1.35 -2.36; Ta -3.37 1.36 -2.36"}}, "clean_surface": {"work_function_eV": {"r²SCAN+rVV10": 4.99, "PBEsol": 4.88, "RPBE": 4.65}, "top_layer's_d_band_centre_from_the_Fermi_level_eV": {"r²SCAN+rVV10": {"Ta": 1.23}}}, "free_atom": {"moment_muB": {"r²SCAN+rVV10": 2.0, "PBEsol": 2.0, "RPBE": 2.0}, "has_fractional_occupations_in": ["PBEsol"]}, "run_times": ["r²SCAN+rVV10 relaxation of a bulk metal in the DFT code (1 atoms): 12 s on 8 vCPUs (AMD EPYC).", "r²SCAN+rVV10 relaxation of a clean slab (64 atoms): 846 s on 16 vCPUs (AMD EPYC).", "search for sites and paths on the learned potential PET-MAD-S v1.6.0 (65 atoms): 126 s on 8 vCPUs (AMD EPYC).", "r²SCAN+rVV10 single points that steer the search in the DFT code, 3 runs (65 atoms): 135 to 332 s each on 16 vCPUs (AMD EPYC, AMD EPYC 9755, Intel Xeon 6975P-C).", "search for sites and paths on the learned potential PET-OMAD-S v1.0.0, corrected to the DFT points so far, 2 runs (65 atoms): 131 to 178 s each on 8 vCPUs (AMD EPYC, Intel Xeon).", "r²SCAN+rVV10 points that settle a minimum, and its search for lower states, in the DFT code (65 atoms): 2,334 s on 16 vCPUs (Intel Xeon).", "r²SCAN+rVV10 points that settle a saddle, and its search for lower states, in the DFT code (65 atoms): 1,618 s on 16 vCPUs (Intel Xeon).", "r²SCAN+rVV10 single point of a clean slab, with the search for lower states, in the DFT code (64 atoms): 767 s on 16 vCPUs (AMD EPYC).", "r²SCAN+rVV10 states of a free atom in the DFT code (1 atoms): 148 s on 8 vCPUs (AMD EPYC).", "r²SCAN+rVV10 single points for the adatom's vibrations in the DFT code, 2 runs (65 atoms): 474 to 848 s each on 16 vCPUs (AMD EPYC, Intel Xeon).", "PBEsol relaxation of a bulk metal in the DFT code (1 atoms): 8 s on 8 vCPUs (AMD EPYC).", "PBEsol relaxation of a clean slab, 2 runs (64 atoms): 30 to 420 s each on 16 vCPUs (AMD EPYC).", "PBEsol single point of a clean slab, with the search for lower states, in the DFT code (64 atoms): 391 s on 16 vCPUs (AMD EPYC).", "PBEsol states of a free atom in the DFT code (1 atoms): 70 s on 8 vCPUs (AMD EPYC).", "PBEsol points that settle a minimum, and its search for lower states, in the DFT code (65 atoms): 518 s on 16 vCPUs (AMD EPYC).", "PBEsol points that settle a saddle, and its search for lower states, in the DFT code (65 atoms): 533 s on 16 vCPUs (AMD EPYC).", "RPBE relaxation of a bulk metal in the DFT code (1 atoms): 9 s on 8 vCPUs (AMD EPYC).", "RPBE relaxation of a clean slab, 2 runs (64 atoms): 38 to 529 s each on 16 vCPUs (AMD EPYC).", "RPBE single point of a clean slab, with the search for lower states, in the DFT code (64 atoms): 413 s on 16 vCPUs (AMD EPYC).", "RPBE states of a free atom in the DFT code (1 atoms): 39 s on 8 vCPUs (AMD EPYC).", "RPBE points that settle a minimum, and its search for lower states, in the DFT code (65 atoms): 827 s on 16 vCPUs (Intel Xeon).", "RPBE points that settle a saddle, and its search for lower states, in the DFT code (65 atoms): 556 s on 16 vCPUs (AMD EPYC)."]}